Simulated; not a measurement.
{"formula": "Ba3CaRu2O9", "space_group": "P6_3/mmc", "property": "magnetocrystalline anisotropy and orbital moments", "method": {"name": "r²SCAN with spin–orbit coupling, in the projected form, by second variation", "program": "dft", "known_error": "On insulators with first-row d³ or high-spin d⁵ ions in our tests, it missed the measured anisotropy by up to 0.35 meV per magnetic atom. On eight of those in the DFT code, second variation missed by up to 0.13 meV, which was half of that crystal's measured value, and gave the wrong sign for one with a tiny anisotropy. r²SCAN has no unique form for spins that can tilt. On 60 random magnets with small cells, in the DFT code but with older PAW data and coarser k-meshes, the spin–orbit part in its multicollinear form, which we trust less, differed from the projected form's by a median of 21%, and had the other sign for 6. In the projected form, second variation came within 10% of self-consistent runs for 56 of the 58 of those that had both."}, "notes": ["These values belong to the calculated collinear order, which may well not be the real one, and another order would have others.", "With 4d and 5d ions we have set three insulators against measurements, whose sizes are uncertain by a factor of two or three. For SrRu₂O₆ and NaOsO₃ r²SCAN gave the measured easy axis, but a smaller size, by up to about five times, or fifteen with canting left out. For (NH₄)₂ReF₆, with rubidium standing in for its ammonium, it gave about twice the size that a powder's susceptibility suggests, and the other sign.", "The anisotropy is for 0 K, and includes the dipolar energy. We haven't tested the orbital moments against measurements.", "An element's sites are numbered as they come in the structure.", "The remaining notes are on the crystal's structure and ground state.", "r²SCAN can choose the wrong magnetic order, or give one to a crystal that really has none."], "caution": "Some of these results are doubtful; see the notes after them.", "values": {"anisotropy_constant_MJ_per_m3": 0.19, "anisotropy_energy_meV_per_magnetic_atom": 0.13, "easy_axis": "c", "direction_is_clear_of_the_known_error": false, "orbital_moments_μB": {"spins along c": {"Ru": -0.013, "O2": 0.006}, "spins along a": {"Ru": -0.012, "O2": 0.005}}}, "structure": {"cell": {"a": 5.906, "c": 14.592}, "sites": [["Ba", "2b", 0, 0, 0.25], ["Ba", "4f", "1/3", "2/3", 0.0954], ["Ca", "2a", 0, 0, 0], ["Ru", "4f", "1/3", "2/3", 0.6585], ["O", "6h", 0.5155, 0.031, 0.25], ["O", "12k", 0.1779, 0.3558, 0.5896]], "relaxed_in": "r²SCAN", "starting_structure": "a measured one from the Crystallography Open Database"}, "ground_state": {"method": "r²SCAN", "program": "dft", "energy_above_hull_meV_per_atom": 0, "magnetic_order": "antiferromagnetic"}, "notes_on_the_results": {"notes": ["In the calculated order, spins are opposed in all of the Ru–Ru pairs at 2.67 Å. The real crystal's pattern can be another.", "Spin–orbit coupling is added to the collinear state by second variation. In r²SCAN the spin moments within atomic spheres are Ru ±1.41, O2 ±0.18 μB. Without spin–orbit coupling, and on a rough k-mesh, the gap is about 1.4 eV.", "The easy axis comes out as c. Spins at right angles to it, along a, cost 0.129 meV per magnetic atom more, so K = 0.187 MJ/m³. In our tests on insulators semilocal functionals have missed by as much as this K, so which direction is easiest is in some doubt.", "In meV per magnetic atom, the energy along a less that along c is made of +0.156 from spin–orbit coupling in second variation and −0.027 from the dipolar fields between the atoms (without a sample's shape). Half the change in each element's spin–orbit energy is Ba +0.014, Ca −0.003, Ru +0.125, O +0.008. That splits what two elements cause together equally between them, and would add up to the first part if second order were exact.", "Orbital moments are means over a site's atoms, projected on orthogonalised (Löwdin) atomic orbitals, in second variation, and positive where parallel to the atom's spin.", "The dipolar part is summed over the spin density of the run without spin–orbit coupling. It leaves out each atom's field on itself, taking an atom to be all the points that lie nearest to it.", "In its projected form, r²SCAN sees the spin density only along the direction that is being tested, so a tilt of the spins away from that direction has no exchange field.", "The finest k-mesh has 256 points, with a smearing of 0.05 eV. The directions are compared by their free energies at that smearing. The PAW data and the cutoff, of 594 eV, are the defaults of the DFT code.", "The remaining notes are on the crystal's structure and ground state.", "Without a U, the gap in r²SCAN of a compound with moments on an open d shell can be several times too narrow.", "The ground state leaves out spin–orbit coupling, which is strong on Ru, and can change or remove the moments, and with them the order and any gap."]}, "run_times": {"this_property": ["r²SCAN single point (30 atoms, 32 k-points, spin-polarised): 25 s on 8 vCPUs (Intel Xeon).", "NumPy and SciPy, dipolar sum over the spin density: 26 s on 8 vCPUs (Intel Xeon).", "r²SCAN single point with force-theorem magnetic anisotropy, continued from the converged state, 2 runs (30 atoms, 32 k-points, spin-polarised): 72 s and 3.2 min (256-point k-mesh for the non-self-consistent bands) on 8 vCPUs (Intel Xeon).", "Together these used 42 vCPU-minutes."]}}